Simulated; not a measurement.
{"formula": "Cs2DyCl5", "space_group": "Pnma", "property": "infrared spectrum", "method": {"name": "r²SCAN+rVV10, from the harmonic vibrations at Γ and the Born charges, with the response to a field in r²SCAN", "program": "our DFT code", "known_error": "In our tests of r²SCAN on 200 measured infrared and Raman lines of 41 crystals, half of the frequencies were within 1.6% and nine in ten within 7%, soft ones worst, but no intensity was compared with a measurement; none of those tests used our PAW files with 4f in the core."}, "notes": ["By symmetry, the optical modes are 13Ag + 8B1g + 13B2g + 8B3g, seen in Raman spectra alone; 15B1u + 10B2u + 15B3u, seen in infrared spectra alone; and 11Au, seen in neither.", "Only a few kinds of bond are examined in naming a mode's motion, so it may also stretch others.", "The lines are at their harmonic, transverse frequencies, and a negative one is imaginary. Stability away from Γ wasn't calculated. Intensities are areas, averaged over directions and for a mole of the formula as it's written. A relative one has the largest as 100, and is null where symmetry forbids the line. Brackets give the direction of the field that is absorbed. Only the main shares of the kinetic energy are given.", "The remaining notes are on the crystal's structure and ground state.", "Dy is calculated as trivalent, with its 4f electrons held in the core, so their moment and levels are left out. Its PAW file is pslibrary's, regenerated with an added f projector that was set by agreement with VASP.", "The gap in r²SCAN+rVV10 is usually too narrow, but the 4f levels that are left out, above all Pr's and Tb's, can really lie inside a wide gap, and make the real one narrower still."], "caution": "Some of these results are doubtful; see the notes after them.", "structure": {"cell": {"a": 9.359, "b": 7.399, "c": 15.139}, "sites": [["Cs", "4c", 0.029, 0.25, 0.2087], ["Cs", "4c", 0.3299, 0.25, 0.9157], ["Dy", "4c", 0.3162, 0.25, 0.5668], ["Cl", "4a", 0, 0, 0], ["Cl", "4c", 0.205, 0.25, 0.4075], ["Cl", "4c", 0.4837, 0.25, 0.7029], ["Cl", "8d", 0.1577, 0.5093, 0.6204]], "relaxed_in": "r²SCAN+rVV10", "starting_structure": "a measured one from the Crystallography Open Database"}, "values": {"infrared_active_lines": 40, "strongest_line_cm-1": 250, "its_intensity_km_per_mol": 205, "total_intensity_km_per_mol": 1054, "highest_polar_longitudinal_frequency_cm-1": 300, "lines": [{"frequency_cm-1": -13, "symmetry": "B2g", "relative_intensity": null, "raman_active": true, "kinetic_energy": "Cs 48%, Cl 39%"}, {"frequency_cm-1": 26, "symmetry": "Au", "relative_intensity": null, "raman_active": false, "kinetic_energy": "Cs 42%, Cl 31%, Dy 27%"}, {"frequency_cm-1": 26, "symmetry": "B1u (∥ c)", "relative_intensity": 0, "raman_active": false, "kinetic_energy": "Cs 46%, Dy 28%, Cl 26%"}, {"frequency_cm-1": 28, "symmetry": "Ag", "relative_intensity": null, "raman_active": true, "kinetic_energy": "Cs 65%, Cl 24%"}, {"frequency_cm-1": 38, "symmetry": "Au", "relative_intensity": null, "raman_active": false, "kinetic_energy": "Cl 53%, Cs 47%"}, {"frequency_cm-1": 40, "symmetry": "B3u (∥ a)", "relative_intensity": 1, "raman_active": false, "kinetic_energy": "Cs 84%, Cl 15%"}, {"frequency_cm-1": 43, "symmetry": "B3u (∥ a)", "relative_intensity": 0, "raman_active": false, "kinetic_energy": "Cs 78%, Cl 21%"}, {"frequency_cm-1": 43, "symmetry": "B1g", "relative_intensity": null, "raman_active": true, "kinetic_energy": "Cs 92%"}, {"frequency_cm-1": 43, "symmetry": "B3g", "relative_intensity": null, "raman_active": true, "kinetic_energy": "Cs 91%"}, {"frequency_cm-1": 45, "symmetry": "B2u (∥ b)", "relative_intensity": 0, "raman_active": false, "kinetic_energy": "Cs 56%, Cl 42%"}, {"frequency_cm-1": 46, "symmetry": "Ag", "relative_intensity": null, "raman_active": true, "kinetic_energy": "Cs 98%"}, {"frequency_cm-1": 47, "symmetry": "B1g", "relative_intensity": null, "raman_active": true, "kinetic_energy": "Cs 82%"}, {"frequency_cm-1": 49, "symmetry": "B1u (∥ c)", "relative_intensity": 0, "raman_active": false, "kinetic_energy": "Cs 62%, Dy 23%, Cl 16%"}, {"frequency_cm-1": 49, "symmetry": "B3g", "relative_intensity": null, "raman_active": true, "kinetic_energy": "Cs 97%"}, {"frequency_cm-1": 50, "symmetry": "Ag", "relative_intensity": null, "raman_active": true, "kinetic_energy": "Cs 89%"}, {"frequency_cm-1": 50, "symmetry": "B2g", "relative_intensity": null, "raman_active": true, "kinetic_energy": "Cs 92%"}, {"frequency_cm-1": 51, "symmetry": "Au", "relative_intensity": null, "raman_active": false, "kinetic_energy": "Cs 63%, Cl 33%"}, {"frequency_cm-1": 52, "symmetry": "B2u (∥ b)", "relative_intensity": 2, "raman_active": false, "kinetic_energy": "Cl 82%, Cs 17%"}, {"frequency_cm-1": 54, "symmetry": "B1u (∥ c)", "relative_intensity": 0, "raman_active": false, "kinetic_energy": "Cs 90%"}, {"frequency_cm-1": 54, "symmetry": "B2g", "relative_intensity": null, "raman_active": true, "kinetic_energy": "Cs 82%"}, {"frequency_cm-1": 56, "symmetry": "B3u (∥ a)", "relative_intensity": 0, "raman_active": false, "kinetic_energy": "Dy 64%, Cl 32%"}, {"frequency_cm-1": 57, "symmetry": "Ag", "relative_intensity": null, "raman_active": true, "kinetic_energy": "Cs 83%"}, {"frequency_cm-1": 58, "symmetry": "B2u (∥ b)", "relative_intensity": 1, "raman_active": false, "kinetic_energy": "Cl 65%, Cs 34%"}, {"frequency_cm-1": 58, "symmetry": "B3u (∥ a)", "relative_intensity": 5, "raman_active": false, "kinetic_energy": "Cs 82%"}, {"frequency_cm-1": 59, "symmetry": "B1u (∥ c)", "relative_intensity": 0, "raman_active": false, "kinetic_energy": "Cs 48%, Cl 46%"}, {"frequency_cm-1": 59, "symmetry": "Au", "relative_intensity": null, "raman_active": false, "kinetic_energy": "Cl 44%, Cs 41%, Dy 16%"}, {"frequency_cm-1": 62, "symmetry": "B3u (∥ a)", "relative_intensity": 5, "raman_active": false, "kinetic_energy": "Cs 59%, Dy 21%, Cl 20%"}, {"frequency_cm-1": 63, "symmetry": "B2u (∥ b)", "relative_intensity": 15, "raman_active": false, "kinetic_energy": "Cs 47%, Cl 31%, Dy 21%"}, {"frequency_cm-1": 63, "symmetry": "B1g", "relative_intensity": null, "raman_active": true, "kinetic_energy": "Cl 97%"}, {"frequency_cm-1": 63, "symmetry": "B2g", "relative_intensity": null, "raman_active": true, "kinetic_energy": "Cs 84%"}, {"frequency_cm-1": 64, "symmetry": "Ag", "relative_intensity": null, "raman_active": true, "kinetic_energy": "Cl 41%, Cs 35%, Dy 24%"}, {"frequency_cm-1": 65, "symmetry": "B3g", "relative_intensity": null, "raman_active": true, "kinetic_energy": "Cl 94%"}, {"frequency_cm-1": 69, "symmetry": "B1u (∥ c)", "relative_intensity": 0, "raman_active": false, "kinetic_energy": "Cl 63%, Cs 30%"}, {"frequency_cm-1": 70, "symmetry": "Au", "relative_intensity": null, "raman_active": false, "kinetic_energy": "Cl 84%"}, {"frequency_cm-1": 70, "symmetry": "B2g", "relative_intensity": null, "raman_active": true, "kinetic_energy": "Cs 67%, Cl 22%"}, {"frequency_cm-1": 75, "symmetry": "B3u (∥ a)", "relative_intensity": 3, "raman_active": false, "kinetic_energy": "Cl 60%, Cs 36%"}, {"frequency_cm-1": 75, "symmetry": "B1g", "relative_intensity": null, "raman_active": true, "kinetic_energy": "Cl 62%, Cs 19%, Dy 19%"}, {"frequency_cm-1": 76, "symmetry": "B1u (∥ c)", "relative_intensity": 14, "raman_active": false, "kinetic_energy": "Cs 65%, Dy 20%"}, {"frequency_cm-1": 80, "symmetry": "B3g", "relative_intensity": null, "raman_active": true, "kinetic_energy": "Cl 88%"}, {"frequency_cm-1": 82, "symmetry": "Au", "relative_intensity": null, "raman_active": false, "kinetic_energy": "Cl 99%"}, {"frequency_cm-1": 82, "symmetry": "B2u (∥ b)", "relative_intensity": 0, "raman_active": false, "kinetic_energy": "Cl 99%"}, {"frequency_cm-1": 85, "symmetry": "B3g", "relative_intensity": null, "raman_active": true, "kinetic_energy": "Cl 69%, Dy 25%"}, {"frequency_cm-1": 88, "symmetry": "Au", "relative_intensity": null, "raman_active": false, "kinetic_energy": "Cl 96%"}, {"frequency_cm-1": 89, "symmetry": "B2g", "relative_intensity": null, "raman_active": true, "kinetic_energy": "Cl 45%, Dy 43%"}, {"frequency_cm-1": 91, "symmetry": "Ag", "relative_intensity": null, "raman_active": true, "kinetic_energy": "Cl 50%, Dy 33%, Cs 17%"}, {"frequency_cm-1": 94, "symmetry": "B1g", "relative_intensity": null, "raman_active": true, "kinetic_energy": "Cl 97%"}, {"frequency_cm-1": 95, "symmetry": "B3u (∥ a)", "relative_intensity": 0, "raman_active": false, "kinetic_energy": "Cl 96%"}, {"frequency_cm-1": 96, "symmetry": "B2g", "relative_intensity": null, "raman_active": true, "kinetic_energy": "Cl 66%, Dy 29%"}, {"frequency_cm-1": 96, "symmetry": "B2u (∥ b)", "relative_intensity": 26, "raman_active": false, "kinetic_energy": "Cl 86%"}, {"frequency_cm-1": 97, "symmetry": "B1u (∥ c)", "relative_intensity": 1, "raman_active": false, "kinetic_energy": "Cl 97%"}, {"frequency_cm-1": 97, "symmetry": "Ag", "relative_intensity": null, "raman_active": true, "kinetic_energy": "Cl 56%, Dy 35%"}, {"frequency_cm-1": 105, "symmetry": "B2u (∥ b)", "relative_intensity": 31, "raman_active": false, "kinetic_energy": "Cl 84%"}, {"frequency_cm-1": 108, "symmetry": "Au", "relative_intensity": null, "raman_active": false, "kinetic_energy": "Cl 79%, Dy 19%"}, {"frequency_cm-1": 110, "symmetry": "B3g", "relative_intensity": null, "raman_active": true, "kinetic_energy": "Cl 99%"}, {"frequency_cm-1": 110, "symmetry": "Ag", "relative_intensity": null, "raman_active": true, "kinetic_energy": "Cl 81%, Dy 17%"}, {"frequency_cm-1": 111, "symmetry": "B3u (∥ a)", "relative_intensity": 34, "raman_active": false, "kinetic_energy": "Cl 77%, Dy 20%"}, {"frequency_cm-1": 112, "symmetry": "B1u (∥ c)", "relative_intensity": 0, "raman_active": false, "kinetic_energy": "Cl 72%, Dy 21%"}, {"frequency_cm-1": 115, "symmetry": "B1g", "relative_intensity": null, "raman_active": true, "kinetic_energy": "Cl 77%, Dy 21%"}, {"frequency_cm-1": 115, "symmetry": "B2g", "relative_intensity": null, "raman_active": true, "kinetic_energy": "Cl 78%, Dy 17%"}, {"frequency_cm-1": 116, "symmetry": "B1u (∥ c)", "relative_intensity": 38, "raman_active": false, "kinetic_energy": "Cl 77%, Dy 19%"}, {"frequency_cm-1": 117, "symmetry": "B1g", "relative_intensity": null, "raman_active": true, "kinetic_energy": "Cl 72%, Dy 26%"}, {"frequency_cm-1": 119, "symmetry": "B3g", "relative_intensity": null, "raman_active": true, "kinetic_energy": "Cl 63%, Dy 36%"}, {"frequency_cm-1": 121, "symmetry": "B3u (∥ a)", "relative_intensity": 15, "raman_active": false, "kinetic_energy": "Cl 89%"}, {"frequency_cm-1": 123, "symmetry": "Ag", "relative_intensity": null, "raman_active": true, "kinetic_energy": "Cl 98%"}, {"frequency_cm-1": 131, "symmetry": "B2g", "relative_intensity": null, "raman_active": true, "kinetic_energy": "Cl 90%"}, {"frequency_cm-1": 132, "symmetry": "Au", "relative_intensity": null, "raman_active": false, "kinetic_energy": "Cl 100%"}, {"frequency_cm-1": 134, "symmetry": "B2u (∥ b)", "relative_intensity": 0, "raman_active": false, "kinetic_energy": "Cl 99%"}, {"frequency_cm-1": 134, "symmetry": "Ag", "relative_intensity": null, "raman_active": true, "kinetic_energy": "Cl 75%, Dy 24%"}, {"frequency_cm-1": 136, "symmetry": "B2g", "relative_intensity": null, "raman_active": true, "kinetic_energy": "Cl 80%, Dy 17%"}, {"frequency_cm-1": 138, "symmetry": "B3u (∥ a)", "relative_intensity": 3, "raman_active": false, "kinetic_energy": "Cl 98%"}, {"frequency_cm-1": 139, "symmetry": "B1u (∥ c)", "relative_intensity": 1, "raman_active": false, "kinetic_energy": "Cl 96%"}, {"frequency_cm-1": 141, "symmetry": "B1u (∥ c)", "relative_intensity": 3, "raman_active": false, "kinetic_energy": "Cl 96%"}, {"frequency_cm-1": 144, "symmetry": "B3u (∥ a)", "relative_intensity": 0, "raman_active": false, "kinetic_energy": "Cl 92%"}, {"frequency_cm-1": 229, "symmetry": "B1u (∥ c)", "relative_intensity": 3, "raman_active": false, "kinetic_energy": "Cl 96%", "motion": "stretches Dy–Cl"}, {"frequency_cm-1": 230, "symmetry": "B3u (∥ a)", "relative_intensity": 27, "raman_active": false, "kinetic_energy": "Cl 97%", "motion": "stretches Dy–Cl"}, {"frequency_cm-1": 237, "symmetry": "Ag", "relative_intensity": null, "raman_active": true, "kinetic_energy": "Cl 87%", "motion": "stretches Dy–Cl"}, {"frequency_cm-1": 237, "symmetry": "B2g", "relative_intensity": null, "raman_active": true, "kinetic_energy": "Cl 85%", "motion": "stretches Dy–Cl"}, {"frequency_cm-1": 239, "symmetry": "B2u (∥ b)", "relative_intensity": 43, "raman_active": false, "kinetic_energy": "Cl 97%", "motion": "stretches Dy–Cl"}, {"frequency_cm-1": 239, "symmetry": "Au", "relative_intensity": null, "raman_active": false, "kinetic_energy": "Cl 97%", "motion": "stretches Dy–Cl"}, {"frequency_cm-1": 250, "symmetry": "B1u (∥ c)", "relative_intensity": 100, "raman_active": false, "kinetic_energy": "Cl 80%, Dy 20%", "motion": "stretches Dy–Cl"}, {"frequency_cm-1": 255, "symmetry": "Ag", "relative_intensity": null, "raman_active": true, "kinetic_energy": "Cl 83%, Dy 17%", "motion": "stretches Dy–Cl"}, {"frequency_cm-1": 256, "symmetry": "B2u (∥ b)", "relative_intensity": 66, "raman_active": false, "kinetic_energy": "Cl 85%", "motion": "stretches Dy–Cl"}, {"frequency_cm-1": 257, "symmetry": "Au", "relative_intensity": null, "raman_active": false, "kinetic_energy": "Cl 85%", "motion": "stretches Dy–Cl"}, {"frequency_cm-1": 257, "symmetry": "B3u (∥ a)", "relative_intensity": 62, "raman_active": false, "kinetic_energy": "Cl 82%, Dy 18%", "motion": "stretches Dy–Cl"}, {"frequency_cm-1": 259, "symmetry": "B1g", "relative_intensity": null, "raman_active": true, "kinetic_energy": "Cl 81%, Dy 19%", "motion": "stretches Dy–Cl"}, {"frequency_cm-1": 260, "symmetry": "B3g", "relative_intensity": null, "raman_active": true, "kinetic_energy": "Cl 81%, Dy 19%", "motion": "stretches Dy–Cl"}, {"frequency_cm-1": 266, "symmetry": "B2g", "relative_intensity": null, "raman_active": true, "kinetic_energy": "Cl 85%", "motion": "stretches Dy–Cl"}, {"frequency_cm-1": 268, "symmetry": "B1u (∥ c)", "relative_intensity": 3, "raman_active": false, "kinetic_energy": "Cl 85%, Dy 15%", "motion": "stretches Dy–Cl"}, {"frequency_cm-1": 279, "symmetry": "B3u (∥ a)", "relative_intensity": 9, "raman_active": false, "kinetic_energy": "Cl 79%, Dy 21%", "motion": "stretches Dy–Cl"}, {"frequency_cm-1": 289, "symmetry": "Ag", "relative_intensity": null, "raman_active": true, "kinetic_energy": "Cl 91%", "motion": "stretches Dy–Cl"}, {"frequency_cm-1": 291, "symmetry": "B2g", "relative_intensity": null, "raman_active": true, "kinetic_energy": "Cl 90%", "motion": "stretches Dy–Cl"}, {"frequency_cm-1": 299, "symmetry": "B1u (∥ c)", "relative_intensity": 0, "raman_active": false, "kinetic_energy": "Cl 100%", "motion": "stretches Dy–Cl"}, {"frequency_cm-1": 300, "symmetry": "B3u (∥ a)", "relative_intensity": 0, "raman_active": false, "kinetic_energy": "Cl 100%", "motion": "stretches Dy–Cl"}]}, "ground_state": {"method": "r²SCAN+rVV10", "program": "our DFT code", "energy_above_hull_meV_per_atom": 0, "magnetic_order_without_4f_moments": "none"}, "notes_on_the_results": {"notes": ["The Born charges, as means over directions and each element's atoms, are 1.32 for Cs, 3.53 for Dy and −1.24 for Cl. A line's dipole needn't follow from the mean Born charges, since their principal values run from −2.46 to −0.74 for Cl.", "The lowest vibration at Γ, at 13i cm⁻¹, is too near zero to tell whether the crystal would distort."]}, "run_times": {"this_property": ["Our DFT code, r²SCAN+rVV10 finite-difference Γ-point phonons with their ground state (32 atoms, 12 k-points): 32 min on 16 vCPUs (AMD EPYC).", "Our DFT code, r²SCAN DFPT permittivity and Born charges with their ground state (32 atoms, 12 k-points, 16-point k-mesh for the field's response in a reduced basis): 6.8 min on 16 vCPUs (AMD EPYC).", "Together these used 10 vCPU-hours."]}}